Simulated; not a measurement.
{"formula": "Fe2RhPd2Pt", "space_group": "Pmc2_1", "property": "relaxed structure and formation energy", "method": {"name": "r²SCAN", "program": "dft", "known_error": "On magnetic metals in our tests, it missed measured formation enthalpies by 0.08 eV per atom and volumes by 2% on average. Its competing phases and elements may have used any of our builds. Put on one zero, their energies agreed within 0.13 meV per atom in nine of ten, but about one magnetic run in fifty ended in another state."}, "notes": ["A learned potential took the relaxation's first steps, and DFT finished it. No distortion of lower symmetry was looked for, except any that an order of spins or orbitals brings, so the crystal may be unstable against one.", "The values with spin–orbit coupling rest on a further run, with no atom moved and the spins started along c. All the others leave it out.", "The hull is built from a list of measured and predicted phases of these elements, in the same method. Most of those were relaxed by a learned potential and then loosely by DFT, which in a few left the potential's cell as it was.", "In our tests the cohesive energies of 22 transition metals missed by 0.4 eV per atom on average, and a compound carries its elements' errors in proportion.", "The states at the Fermi level are averaged over about 0.1 eV.", "A label such as Fe1 counts that element's sites, in the structure's order.", "Our list of phases has no other structure of this formula, so none was compared.", "r²SCAN puts the magnetic metals Cr, Fe and Co too low in energy beside many of their compounds, so one that has been made can seem unstable, most of all where that element is among its competing phases. In our tests, the formation energies of CoSb, Co₂P, Zr₂Co, HfCo₂, FeGe, FeSi and Cr₃Si lay about 0.1 to 0.2 eV per atom above measured ones, but those of Pt's alloys with Cr or Fe (CrPt₃, FePt, FePt₃ and Fe₃Pt) lay about as far below.", "The magnetic orders were compared without spin–orbit coupling, which is strong on Rh, and can change which is lowest.", "r²SCAN can give a metal moments that are too large, or that the real one lacks, and can choose the wrong order."], "structure": {"cell": {"a": 4.039, "b": 7.897, "c": 5.334}, "sites": [["Fe", "2a", 0, 0.1575, 0], ["Fe", "2b", 0.5, 0.3533, 0.3211], ["Rh", "2a", 0, 0.4704, 0.0959], ["Pd", "2a", 0, 0.1787, 0.5062], ["Pd", "2b", 0.5, 0.0247, 0.2279], ["Pt", "2b", 0.5, 0.3217, 0.8131]], "relaxed_in": "r²SCAN", "before_relaxation": {"source": "a calculated one from the Alexandria database", "space_group": "Pmc2_1", "cell": {"a": 3.933, "b": 8.085, "c": 5.435}, "sites": [["Fe", "2a", 0, 0.1638, 0], ["Fe", "2b", 0.5, 0.3467, 0.2922], ["Rh", "2a", 0, 0.4832, 0.0487], ["Pd", "2a", 0, 0.1726, 0.5019], ["Pd", "2b", 0.5, 0.0146, 0.2422], ["Pt", "2b", 0.5, 0.3285, 0.7872]]}}, "values": {"formation_energy_eV_per_atom": -0.208, "energy_above_hull_meV_per_atom": 15, "cohesive_energy_eV_per_atom": 4.98, "band_gap_eV": 0.0, "states_at_fermi_level_per_eV_per_atom": 0.48, "unenhanced_sommerfeld_coefficient_mJ_per_K2_per_mol_of_atoms": 1.13, "density_g_per_cm3": 12.15, "volume_Å3_per_atom": 14.18, "magnetic_order": "ferromagnetic", "kind_of_order_is_decided_in_this_method": true, "net_moment_μB_per_formula_unit": 8.78, "formation_energy_with_spin_orbit_eV_per_atom": -0.202, "band_gap_with_spin_orbit_eV": 0.0, "states_at_fermi_level_with_spin_orbit_per_eV_per_atom": 0.49, "dimensions_of_bonding": 3, "is_polar": true, "nearest_neighbours_Å": {"Fe–Rh": 2.52, "Fe–Pt": 2.57, "Fe–Pd": 2.58}, "neighbours": {"Fe1": "1 Rh at 2.52 Å, 7 Pd at 2.58 to 2.87 Å and 2 Pt at 2.60 Å", "Fe2": "4 Rh (2 at 2.53 and 2 at 2.86 Å), 3 Pt (1 at 2.57, 1 at 2.64 and 1 at 2.72 Å) and 3 Pd at 2.64 Å", "Rh": "5 Fe (1 at 2.52, 2 at 2.53 and 2 at 2.86 Å), 2 Rh at 2.71 Å, 4 Pt (2 at 2.78 and 2 at 2.85 Å) and 1 Pd at 2.81 Å", "Pd1": "5 Fe (3 at 2.64, 1 at 2.66 and 1 at 2.71 Å), 4 Pd (2 at 2.79 and 2 at 2.84 Å), 1 Rh at 2.81 Å and 2 Pt at 2.83 Å", "Pd2": "5 Fe (2 at 2.58, 1 at 2.64 and 2 at 2.87 Å), 6 Pd (2 at 2.70, 2 at 2.79 and 2 at 2.84 Å) and 1 Pt at 2.77 Å", "Pt": "5 Fe at 2.57 to 2.72 Å, 3 Pd (1 at 2.77 and 2 at 2.83 Å) and 4 Rh (2 at 2.78 and 2 at 2.85 Å)"}, "shortest_distances_of_other_pairs_Å": {"Fe–Fe": 3.07, "Pt–Pt": 3.88}, "lowest_mixture_of_other_formulas": [{"formula": "Fe2Pd7", "space_group": "Fmmm", "share_of_atoms": 0.429, "formation_energy_eV_per_atom": -0.157, "structure_is_by_analogy": true}, {"formula": "FeRh", "space_group": "Pm-3m", "share_of_atoms": 0.238, "formation_energy_eV_per_atom": -0.235, "structure_is_from": "the Materials Project"}, {"formula": "FeRhPt2", "space_group": "P4/mmm", "share_of_atoms": 0.191, "formation_energy_eV_per_atom": -0.27, "structure_is_from": "OQMD"}, {"formula": "FePt", "space_group": "P4/mmm", "share_of_atoms": 0.143, "formation_energy_eV_per_atom": -0.341, "structure_is_from": "the Materials Project"}], "energy_above_that_mixture_meV_per_atom": 15}, "notes_on_the_results": {"notes": ["The formation energy is relative to ferromagnetic bcc Fe, fcc Rh, fcc Pd (ferromagnetic in r²SCAN, unlike the real metal; the moments lower that metal by about 10 meV per Pd atom) and fcc Pt."]}, "run_times": {"relaxation_and_ground_state": ["The learned potential PET-OMat, first guess at the structure, which DFT may not use (12 atoms): 11 s on 4 vCPUs (AMD EPYC).", "r²SCAN single point, 8 runs (12 atoms): from 19 s (48 k-points, spin-polarised) to 57 s (224 k-points, spin-polarised, light settings) on 4 vCPUs (AMD EPYC), summing to 5.5 min.", "r²SCAN single point, 19 runs (spin-polarised): from 14 s (24 atoms, 112 k-points, light settings) to 79 s (48 atoms, 64 k-points, light settings) on 16 vCPUs, summing to 9.6 min.", "r²SCAN relaxation, 3 runs (spin-polarised): from 41 s (12 atoms, 210 k-points, 7 steps) to 56 s (12 atoms, 240 k-points, 7 steps) on 16 vCPUs (AMD EPYC), summing to 2.4 min.", "r²SCAN single point with band energies (12 atoms, 504 k-points, bands at 240 k-points, spin-polarised): 74 s on 16 vCPUs (AMD EPYC).", "r²SCAN single point with density of states (12 atoms, 108 k-points, 864-point k-mesh for the density of states, spin-polarised): 30 s on 16 vCPUs (AMD EPYC).", "r²SCAN+SOC single point with density of states (12 atoms, 108 k-points, 864-point k-mesh for the density of states): 87 s on 16 vCPUs (AMD EPYC).", "Together these used 4.4 vCPU-hours."]}}